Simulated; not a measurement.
{"step": "MoF5* → MoF4* + F*", "covered_by": "F*, 12 in the cell, or 10.7 a nm²", "face": "Mo(110)", "about": "Part of a network of reactions for the thermal atomic layer deposition of Mo on itself. The slab was cut from the crystal at rev-vdW-DF2's lattice (a = 3.149 Å), and is 6.7 Å thick, with its lowest 50% of atoms held. In rev-vdW-DF2's tests of this slab with Cl, CO and an adatom, a finer k-mesh than the energies' moved an energy of adsorption by up to 0.03 eV (1.5%), a wider cell (where the site was the same) by 0.02 eV (0.8%), and more held layers by 0.02 eV (0.9%), where the percentages are of those energies' mean size. ", "method": "Plane-wave PAW DFT in our DFT code. rev-vdW-DF2 made the structures and vibrations, from starts that learned potentials proposed, and r²SCAN+rVV10, optB88-vdW and RPBE are single points on those structures. optB88-vdW is close kin to rev-vdW-DF2, so their agreement shows little. RPBE has no dispersion, so it binds large fragments too weakly, to the slab and to each other. A star marks what is adsorbed. Energies are electronic, with no zero-point energy unless they say so. PET-MAD ran with D3 dispersion. The slab is Mo64, with its lowest 32 atoms held, in a cell of 1.12 nm² by 25 Å, with a dipole correction. Its k-mesh is 2×2 shifted for structures and 3×3 for energies, which are extrapolated from a Gaussian smearing of 0.2 eV. Each energy had a search for lower electronic states. rev-vdW-DF2's also tested for a magnet, and the other methods have spin only where it found one. In a bond or a structure the slab's atoms are marked (s) and the layer's (l), and z is from the slab's highest atom under the layer alone. Atoms count as bonded within 1.22 times the sum of their covalent radii plus 0.1 Å, and hollows of different stacking aren't told apart. Wavenumbers are with the slab held still, so by the reduced mass the stretch of a bond to one of its atoms is too low, by up to about half where that atom is much the lighter. The layer is held still too, so the stretch of a heavy atom's bond to one of its light atoms can be several times too low. The layer's copies are spectators, and whatever the equation names is added to them. Every structure has that same count, which stay whole on the slab but are arranged anew, and its energy is taken against the layer alone, as its own search arranged it, which needn't be the lowest way. What is added can squeeze the spectators into the rest of a small cell, which can cost more than on a wide face at this coverage. Only a metal atom that is added, bare or in a complex, may bond to spectators, and not if one of its ligands is their like. Any other bond to one counts as another species, and so as another step. Whether such a layer would form, or last at a process's temperature, isn't tested here. Each reactant and product is at its lowest found, in a cell of its own with the whole layer. But MoF5* was sought by landing the free molecule, so a lower form may lie behind a barrier. A path may pass through such a form, and the values still count from the given one.", "the_layer_alone_in_rev-vdW-DF2": {"copies_by_their_bonds": {"F to 3 Mo": 8, "F to 2 Mo": 4}}, "search": "The learned potential PET-MAD began 18 scans and 40 guesses with the bonds half made, tried tops in 64 further arrangements of the spectators, and refined the lowest. Another search began from a low pose of MoF5* that DFT had relaxed. DFT tried only the lowest few paths, and a lower one may exist. Moves between sites, of the spectators too, are taken to be faster than the step.", "known_errors": ["Against 15 barriers of small molecules on Ru, Rh, Ir and NiAl, derived from measurements (three are those of functionals that match molecular beams, one of them RPBE), the mean absolute error was 0.41 eV (46% of the mean size) in rev-vdW-DF2, 0.50 (55%) in r²SCAN+rVV10, 0.35 (39%) in optB88-vdW and 0.16 (18%) in RPBE. On average rev-vdW-DF2 put the 7 from the gas 0.56 eV (77%) too low, the 5 splittings on the surface 0.29 eV (31%) too low and the 3 recombinations 0.28 eV (22%) too high. In rev-vdW-DF2, 29 differences between them of over 0.2 eV (0.87 on average) were 58% off, and 86% had the right sign. So rev-vdW-DF2 missed our pass mark (0.2 eV and 25%, with differences under 50% off and 85% right in sign). RPBE met it. Trends between faces are barely tested. No measured case had a halogen, a precursor or a large ligand, or was on Mo or a silicide.", "In all 26 whole reactions that were checked against tabulated enthalpies (of metal halides, carbonyls and RuO₄), all four methods put the way from the gaseous precursor to the film too far uphill, by a mean 1.6 to 1.9 eV a molecule (47% to 57% of the mean size). Their spread doesn't show this error, and how it's shared among the steps is unknown.", "That check is of clean faces. Among spectators only two values were checked, water's binding among O on Ru and CO's barrier to burning among O on Rh (with 0.44 of a layer, against the measured 0.5), and the mean absolute error was 0.18 eV (20% of the mean size) in rev-vdW-DF2, 0.33 (37%) in r²SCAN+rVV10, 0.18 (21%) in optB88-vdW and 0.27 (30%) in RPBE. These are too few for a pass.", "A lower arrangement may exist. A fragment that is no step's reactant has seldom had such a start.", "Of 161 random states and tops on covered faces, a search twice as long from another seed found one lower by over 0.1 eV for 29 (18%), by 1.12 eV at most, and only a higher one for 25. It found one for 1 of the 2 that had none.", "In 14 random cases with no spin in the narrower cells, VASP's r²SCAN+rVV10 gave the saddles' heights over their two ends within 0.008 eV of this program's on average (1.0% of their mean size), and 0.04 eV at worst."], "outcome": "The top is a saddle that was converged on DFT's forces, with a negative curvature along its mode. DFT relaxations from its two sides gave the structures before and after it. Those could stop at 0.05 eV/Å, so either may be a shelf and no true minimum.", "top_above_the_reactants_eV": {"covered": {"rev-vdW-DF2": 0.23, "r²SCAN+rVV10": 0.22, "optB88-vdW": 0.17, "RPBE": 0.24, "range": "0.07 eV, 33% of their mean size (0.06 eV without RPBE)"}, "clean": {"rev-vdW-DF2": 0.09, "r²SCAN+rVV10": 0.08, "optB88-vdW": 0.09, "RPBE": 0.13}}, "top_above_the_free_molecule_eV": {"covered": {"rev-vdW-DF2": -2.41, "r²SCAN+rVV10": -2.88, "optB88-vdW": -2.42, "RPBE": -0.51, "range": "2.37 eV, 115% of their mean size (0.47 eV without RPBE)", "signs": "agree"}, "clean": {"rev-vdW-DF2": -3.91, "r²SCAN+rVV10": -4.44, "optB88-vdW": -3.99, "RPBE": -2.49}}, "rise_of_the_top_from_the_clean_face_eV": {"rev-vdW-DF2": 1.5, "r²SCAN+rVV10": 1.56, "optB88-vdW": 1.58, "RPBE": 1.98, "range": "0.48 eV, 29% of their mean size (0.08 eV without RPBE)", "signs": "agree"}, "entrance": "PET-MAD pressed the molecule through the layer onto the slab and lifted it off in several ways, and DFT relaxed only the highest point of the lowest one or two, with the height of its centre held and springs that keep its bonds from stretching far, which can raise it. A point whose layer then moved by over 0.8 Å is passed over, so the easiest way in may be lower. It lay 2.1 Å from the slab, and at -0.67 eV against the free molecule in rev-vdW-DF2. So no clear barrier over the gas was seen, but the potential may hide one further in. In rev-vdW-DF2 it takes 0.7 eV/Å to hold it there, so it's on a steep slope, and the top lies elsewhere. The layer moved by up to 0.5 Å in that relaxation, so a point further in may lie higher.", "rates": {"about": "By transition-state theory, at kT/h over the highest in free energy of the top and the two sides, with no tunnelling, diffusion or count of equivalent paths. Where two fragments meet, a constant is per site, and is to be multiplied by both coverages. The adsorbate's atoms vibrate harmonically on a rigid slab, with imaginary modes and those under 50 cm⁻¹ raised to that, which understates the entropy of what is loosely bound. They leave out the layer's own vibrations and the entropy of its arrangements. The products apart have no energy here, so no rise to them is counted.", "°C": [200, 300, 400], "forward": {"rev-vdW-DF2_zero_point_change_to_the_top_eV": -0.01, "rev-vdW-DF2_prefactor_over_the_top_at_300_°C_per_s": "2.2e+12", "log10_rate_constant_per_s": {"rev-vdW-DF2": [10.0, 10.4, 10.7], "r²SCAN+rVV10": [10.1, 10.5, 10.8], "optB88-vdW": [10.7, 11.0, 11.2], "RPBE": [10.0, 10.4, 10.7], "range": [0.7, 0.6, 0.5], "range_without_RPBE": [0.7, 0.6, 0.5]}}, "from_the_gas": {"about": "Of an ideal gas that is trapped at every collision, and then either leaves or takes this step, on 15 sites a nm². It assumes a free way to where the path begins, which may be a ready hole in the layer, so the real chance may be orders of magnitude lower.", "collisions_per_site_and_s_at_10_Pa": [5800.0, 5300.0, 4900.0], "log10_chance_per_collision_if_the_way_in_is_free": {"rev-vdW-DF2": [0.0, 0.0, 0.0], "r²SCAN+rVV10": [0.0, 0.0, 0.0], "optB88-vdW": [0.0, 0.0, 0.0], "RPBE": [-2.2, -3.0, -3.5], "range": [2.2, 3.0, 3.5], "range_without_RPBE": [0.0, 0.0, 0.0]}}}, "in_rev-vdW-DF2": {"apart": {"MoF5*": "Mo to 4 Mo; F to 1 Mo (×4)", "F*": "F to 3 Mo"}, "along_the_path": {"before": {"eV_against_the_top_on_the_structures_mesh": -0.12, "parting_Mo1–F3_Å": 2.01, "bonded": "Mo to 4 Mo; F to 1 Mo (×4)"}, "top": {"eV_against_the_top_on_the_structures_mesh": 0.0, "parting_Mo1–F3_Å": 2.24, "bonded": "Mo to 4 Mo; F to 1 Mo (×3); F to 2 Mo"}, "after": {"eV_against_the_top_on_the_structures_mesh": -0.22, "parting_Mo1–F3_Å": 3.18, "bonded": "Mo to 4 Mo; F to 1 Mo (×3); F to 3 Mo"}}, "at_the_top": {"bonds_to_the_slab_Å": {"Mo1–Mo(s)": [2.51, 2.86, 3.0, 3.07], "F2–Mo(s)": [2.14], "F3–Mo(s)": [2.16, 2.31], "F5–Mo(s)": [2.19], "F6–Mo(s)": [2.22]}, "own_bonds_Å": {"Mo1–F2": 2.02, "Mo1–F3": 2.24, "Mo1–F4": 1.88, "Mo1–F5": 1.98, "Mo1–F6": 1.98}, "bader_charge_e": -1.35, "bader_charges_e": {"Mo1": 1.78, "F2": -0.64, "F3": -0.67, "F4": -0.56, "F5": -0.64, "F6": -0.63}, "work_function_eV": {"the_layer_alone": 5.59, "with_it": 6.53}, "wavenumbers_cm-1": "20i 82 123 131 177 193 204 233 237 257 279 310 351 381 454 490 506 624", "to_the_nearest_spectators_Å": ["F6–F(l) 2.40", "F2–F(l) 2.41", "F2–F(l) 2.66"], "structure_Å": "Mo1 0.00 0.00 2.03; F2 1.57 -1.27 2.12; F3 -1.87 -1.20 1.71; F4 -0.34 -0.76 3.72; F5 1.34 1.45 2.02; F6 -1.22 1.55 2.18; Mo(s) 1.93 -1.09 0.01; Mo(s) 1.01 1.57 -0.14; Mo(s) -0.74 -1.05 -0.13; Mo(s) -1.68 1.61 0.01; Mo(s) -3.45 -1.11 0.03; F(l) -3.29 0.77 1.25; F(l) 3.49 -0.11 1.23; F(l) 1.41 -3.85 1.53"}}, "doubts": ["Some of these results are doubtful; see the notes after them."], "notes_on_the_results": {"doubts": ["In rev-vdW-DF2 2 of 6 starts of MoF5* didn't stay as they were. The lowest of those became MoF4* + F*, 0.27 eV above the given state, which may be short-lived.", "On PET-MAD 8 of 56 starts of MoF5* broke up, so it may split where it reaches the slab, as most of those starts put it in a ready hole in the layer. Its state is only the lowest that stayed whole.", "In rev-vdW-DF2 4 of 5 starts of MoF5* on the clean face didn't stay as they were. The lowest of those became MoF4* + F*, 0.76 eV below the given state, which may be short-lived.", "On PET-MAD 55 of 64 starts of MoF5* on the clean face broke up, so it may split as it lands. Its state is only the lowest that stayed whole."]}, "run_times": ["a search for a fragment's layers with the learned potential PET-MAD (90 atoms): 5,253 s on 16 vCPUs (AMD EPYC).", "anneals by molecular dynamics, and relaxations with a learned potential, and not DFT (76 atoms): 202 s on one shared H100.", "relaxations with a learned potential, and not DFT (76 atoms): 2 s on one shared H100.", "rev-vdW-DF2 relaxation of a slab in our DFT code, 5 runs (76 atoms): 44 to 213 s each on 16 vCPUs (AMD EPYC, Intel Xeon).", "rev-vdW-DF2 single point on a slab in our DFT code, with a search for lower electronic states, 4 runs (76 to 82 atoms): 30 to 388 s each on 16 vCPUs (AMD EPYC).", "a search for a fragment's poses with the learned potential PET-MAD (70 atoms): 391 s on 16 vCPUs (AMD EPYC).", "a search for a step's saddles with the learned potential PET-MAD, 3 runs (70 to 82 atoms): 456 to 1,452 s each on 16 vCPUs (AMD EPYC, Intel Xeon).", "a search for a fragment's poses among spectators with the learned potential PET-MAD (82 atoms): 476 s on 16 vCPUs (Intel Xeon).", "rev-vdW-DF2 search for a saddle and its ends in our DFT code, with the learned potential PET-MAD choosing the steps, 5 runs (82 atoms): 238 to 2,062 s each on 16 vCPUs (AMD EPYC, Intel Xeon).", "r²SCAN+rVV10 single point on a slab in our DFT code, with a search for lower electronic states, 2 runs (76 to 82 atoms): 131 to 430 s each on 16 vCPUs (AMD EPYC, Intel Xeon).", "optB88-vdW single point on a slab in our DFT code, with a search for lower electronic states, 2 runs (76 to 82 atoms): 52 to 76 s each on 16 vCPUs (AMD EPYC).", "RPBE single point on a slab in our DFT code, with a search for lower electronic states, 2 runs (76 to 82 atoms): 42 to 64 s each on 16 vCPUs (AMD EPYC).", "rev-vdW-DF2 force constants of an adsorbate by finite differences in our DFT code (82 atoms): 759 s on 16 vCPUs (Intel Xeon)."]}